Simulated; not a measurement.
{"formula": "MnPtF6", "space_group": "R-3", "property": "relaxed structure and formation energy", "method": {"name": "r²SCAN+U (U = 1.7 eV on Mn)", "program": "our DFT code", "known_error": "On oxides and halides with a U in our tests, it missed measured formation enthalpies by 0.03 eV per atom and volumes by 1% on average. Its competing phases and elements may have used one too. Put on one zero, their energies agreed within 0.13 meV per atom in nine of ten, but about one magnetic run in fifty ended in another state."}, "notes": ["A learned potential took the relaxation's first steps, and DFT finished it. No distortion of lower symmetry was looked for, except any that an order of spins or orbitals brings, so the crystal may be unstable against one.", "The values with spin–orbit coupling rest on a further run, with no atom moved and the spins started along c. All the others leave it out. In our tests on six compounds, our DFT code and VASP differed by 0.01 eV per atom on average in the coupling's effect on the formation energy.", "The hull is built from a list of measured and predicted phases of these elements, in the same method. Most of those were relaxed by a learned potential and then loosely by DFT, which in a few left the potential's cell as it was.", "The energies of the metals with a U, and of O₂, F₂ and Cl₂, each have a shift that is fitted to measured formation enthalpies.", "In our tests on fluorides of Cr and Co, the method favoured the metal's higher valence by about 0.2 eV per metal atom, which bears on the energy above the hull.", "The formation energy is relative to Mn's fitted energy, fcc Pt and F₂'s fitted energy.", "Our list of phases has no other structure of this formula, so none was compared.", "Its gap is called direct or indirect in the zone of the magnetic cell, which is twice as large as the crystal's primitive cell and folds its bands.", "In our tests on five chlorides and bromides, the gap in r²SCAN with a U was up to 1.5 eV too narrow. We have tested no fluoride, whose gap may be several eV too narrow.", "r²SCAN+U can choose the wrong magnetic order, or give one to a crystal that really has none."], "values": {"formation_energy_eV_per_atom": -2.128, "energy_above_hull_meV_per_atom": 0, "band_gap_eV": 2.27, "gap_is_direct": false, "least_direct_gap_eV": 2.31, "density_g_per_cm3": 5.71, "volume_Å3_per_atom": 13.24, "magnetic_order": "antiferromagnetic", "kind_of_order_is_decided_in_this_method": true, "net_moment_μB_per_formula_unit": 0.0, "formation_energy_with_spin_orbit_eV_per_atom": -2.147, "band_gap_with_spin_orbit_eV": 2.27, "dimensions_of_bonding": 3, "is_polar": false, "nearest_neighbours_Å": {"Pt–F": 1.95, "Mn–F": 2.09}, "neighbours": {"Mn": "6 F at 2.09 Å [MnF₆ octahedron]", "Pt": "6 F at 1.95 Å [PtF₆ octahedron]", "F": "1 Pt at 1.95 Å and 1 Mn at 2.09 Å (Pt–F–Mn 138°)"}, "shortest_distances_of_other_pairs_Å": {"Mn–Pt": 3.77}, "lowest_mixture_of_other_formulas": [{"formula": "Mn3PtF12", "space_group": "P-1", "share_of_atoms": 0.667, "formation_energy_eV_per_atom": -2.451, "structure_is_from": "our own calculations"}, {"formula": "PtF4", "space_group": "Fdd2", "share_of_atoms": 0.312, "formation_energy_eV_per_atom": -1.457, "structure_is_from": "the Materials Project"}, {"formula": "Pt", "share_of_atoms": 0.021}], "energy_above_that_mixture_meV_per_atom": -39}, "measured": ["Measured at an unlisted temperature: a = 5.090 Å and c = 14.230 Å (Wilhelm and Hoppe, Zeitschrift für anorganische und allgemeine Chemie 414, 130, 1975; COD 1536610). The relaxed volume is 0.5% smaller. In the measured cell, the relaxed fractional coordinates put every atom within 0.17 Å of its measured place.", "Measured: density 5.64 g/cm³ (LiSbF6 type, powder).", "Measured: volume 13.30 Å³/atom (diffraction)."], "structure": {"cell": {"a": 5.083, "c": 14.201}, "sites": [["Mn", "3a", 0, 0, 0], ["Pt", "3b", 0, 0, 0.5], ["F", "18f", 0.0152, 0.3641, 0.2472]], "relaxed_in": "r²SCAN+U (U = 1.7 eV on Mn)", "before_relaxation": {"source": "a measured one from the Crystallography Open Database", "space_group": "R-3", "cell": {"a": 5.09, "c": 14.23}, "sites": [["Mn", "3a", 0, 0, 0], ["Pt", "3b", 0, 0, 0.5], ["F", "18f", 0.0143, 0.3957, 0.2467]]}}, "notes_on_the_results": {"notes": ["Through its 6 F, Mn shares corners with 6 Pt. Through its 6 F, Pt shares corners with 6 Mn.", "The relaxed crystal is itself among the listed phases, one from the Materials Project, and the Materials Project or the COD lists a sample in its space group.", "Occupations of the d shells' natural orbitals, out of 1 for each spin, with U = 1.7 eV on Mn: Mn, majority 1.00 × 3, 0.96 × 2 and minority 0.07 × 2, 0.03, 0.02 × 2."]}, "run_times": {"relaxation_and_ground_state": ["Our DFT code, r²SCAN+U single point, 6 runs (spin-polarised): from 5 s (8 atoms, 98 k-points, light settings) to 13 s (8 atoms, 432 k-points) on 4 vCPUs (AMD EPYC), summing to 45 s.", "Our DFT code, r²SCAN+U single point, 4 runs (spin-polarised): from 8 s (16 atoms, 54 k-points, light settings) to 20 s (16 atoms, 256 k-points) on 16 vCPUs (AMD EPYC), summing to 47 s.", "Our DFT code, r²SCAN+U relaxation (8 atoms, 98 k-points, spin-polarised, 8 steps): 12 s on 4 vCPUs (AMD EPYC).", "Our DFT code, r²SCAN+U single point with band energies, 3 runs (16 atoms, spin-polarised): from 9 s (32 k-points, bands at 14 k-points) to 30 s (256 k-points, bands at 132 k-points) on 16 vCPUs (AMD EPYC), summing to 64 s.", "Our DFT code, r²SCAN+U+SOC single point with band energies (16 atoms, 32 k-points, bands at 14 k-points): 68 s on 16 vCPUs (AMD EPYC).", "Together these used 52 vCPU-minutes."]}}